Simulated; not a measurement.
{"formula": "HfCoSb", "space_group": "F-43m", "property": "the elastic constants, and the bulk, shear and Young's moduli", "method": {"name": "small strains, starting from the crystal as relaxed in MS2", "program": "VASP 6.6.1", "run_in": "MS2", "as_run": ["VASP strained the relaxed crystal, in MS2."], "in_general": "The cell is strained slightly along each independent direction, its atoms are relaxed, and the elastic constants are read from the stresses, in the ground state's own method and magnetic order. The moduli are Hill's means for a dense polycrystal at 0 K. They say how a perfect crystal gives at first, and nothing of when it yields or breaks. Our DFT code, VASP or ABINIT gives the forces and stresses, and our own scripts fit the constants to them. Outside our DFT code they also relax the atoms, and they correct VASP's stress for its cutoff."}, "notes": ["VASP strained the relaxed crystal, in MS2."], "structure": {"cell": {"a": 5.991}, "sites": [["Hf", "4a", 0, 0, 0], ["Co", "4c", 0.25, 0.25, 0.25], ["Sb", "4b", 0.5, 0.5, 0.5]], "relaxed_in": "MS2", "starting_structure": "a calculated one from the Open Quantum Materials Database"}, "values": {"bulk_modulus_in_GPa": 156, "shear_modulus_in_GPa": 93, "Young's_modulus_in_GPa": 232}, "notes_on_the_results": {"notes": ["Elastic constants in GPa (atoms relaxed under strains of about 1%): C₁₁ = 306, C₁₂ = 81.0, C₄₄ = 81.5.", "A polycrystal, by Hill's mean: bulk modulus 156 GPa, shear modulus 92.8 GPa, Young's modulus 232 GPa, Poisson's ratio 0.25."]}, "run_times": {"this_calculation": ["The learned potential PET-OMat, finite-difference Hessian to precondition DFT's relaxation, 2 runs (3 atoms): 11 to 14 s each on 4 vCPUs (AMD EPYC).", "VASP, MS2 relaxation in a fixed cell for the elastic constants, 2 runs (3 atoms, 7×7×7 k-mesh, 2 steps): 3.4 to 3.6 min each on 16 vCPUs.", "Together these used 1.9 vCPU-hours."]}}